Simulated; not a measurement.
{"formula": "Pt3In", "space_group": "Pm-3m", "property": "vacancy", "of": {"defect": "Pt vacancy", "charge": 0}, "method": {"name": "r²SCAN supercell, relaxed in a fixed cell", "program": "dft", "known_error": "In 25 pure metals the vacancy's energy was 0.3 eV from the measured one on average and up to 1.1 eV off; no alloy or metallic compound was checked, and of magnetic compounds only two oxides, whose O vacancies were 0.3 and 0.9 eV too high."}, "notes": ["It is in a supercell of 48 atoms that repeats every 9.8 Å.", "In the compound the chemical potential of Pt is at most its element's, and wherever it is lower, the vacancy costs less by as much.", "The values leave out spin–orbit coupling."], "caution": "The crystal's structure or ground state is in some doubt; see the notes after the results.", "structure": {"cell": {"a": 4.014}, "sites": [["Pt", "3c", 0, 0.5, 0.5], ["In", "1a", 0, 0, 0]], "relaxed_in": "r²SCAN", "starting_structure": "a measured one from the Crystallography Open Database"}, "values": {"formation_energy_with_its_atom_put_in_its_element_eV": 1.06, "the_same_with_no_atom_moved_eV": 1.35, "element_as": "fcc Pt (space group Fm-3m)", "change_of_net_moment_muB": 0.0}, "ground_state": {"method": "r²SCAN", "program": "dft", "energy_above_hull_meV_per_atom": 0, "magnetic_order": "none"}, "notes_on_the_results": {"notes": ["Relaxing moves the nearest atoms: 8 Pt by under 0.01 Å on average; 4 In by 0.16 Å inwards on average.", "A learned potential (PET-OMat) gave DFT its first guess, and found no other low minimum by pushing the atoms around this vacancy.", "The remaining notes are on the crystal's structure and ground state.", "Learned potentials relaxed some other structures of this formula and put them higher, and DFT didn't calculate them, so one may still be lower."]}, "run_times": {"this_property": ["The learned potential PET-OMat, relaxations of a supercell with a vacancy (47 atoms, 1 defect position): 19 s on 16 vCPUs (Intel Xeon).", "r²SCAN relaxation in a fixed cell, 2 runs (3×3×3 k-mesh, 4 steps): 3.2 min (48 atoms) and 3.4 min (47 atoms) on 16 vCPUs (AMD EPYC).", "r²SCAN single point, 4 runs (47 atoms): from 31 s (3×3×3 k-mesh) to 10 min (192 k-points) on 16 vCPUs (AMD EPYC), summing to 17 min.", "r²SCAN single point, 2 runs (4 atoms): 3 s (324 k-points) and 16 s (2,304 k-points) on 4 vCPUs (AMD EPYC).", "Together these used 6.2 vCPU-hours.", "Its runs, timed or not, include those on the perfect crystal, but not any shared ones behind its element's energy."]}}